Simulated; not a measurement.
{"formula": "C18H19BrO2", "space_group": "P2_1", "property": "relaxed structure and formation energy", "method": {"name": "r²SCAN+rVV10", "program": "dft", "known_error": "On molecular and organic crystals with hydrogen in our tests, none with a Hubbard U, it put 14 formation energies 0.1 eV per atom below their measured enthalpies, and made volumes 5% too small, on average. Its competing phases and elements may have used any of our builds. Put on one zero, their energies agreed within 0.13 meV per atom in nine of ten, but about one magnetic run in fifty ended in another state."}, "notes": ["The hull is built from a list of measured and predicted phases of these elements, in the same method. Most of those were relaxed by a learned potential and then loosely by DFT, which in a few left the potential's cell as it was.", "The formation energy leaves out zero-point energy, which matters with so much hydrogen.", "The cohesive energy is relative to free atoms, and not to free molecules.", "An organic compound can lie far above the hull and still keep, since its bonds change only over high barriers.", "The groups are judged by their atoms' distances, and leave out bonds to metals.", "A label such as C1 counts that element's sites, in the structure's order.", "The formation energy is relative to graphite, H₂ molecules, O₂ molecules and solid Br₂.", "Our list of phases has no other structure of this formula, so none was compared.", "In a crystal of molecules, the gap in r²SCAN+rVV10 was typically 35 to 45% narrower than by G₀W₀ in our tests."], "structure": {"cell": {"a": 8.084, "b": 6.391, "c": 13.901, "beta": 94.44}, "sites": [["C", "2a", 0.0367, 0, 0.0505], ["C", "2a", 0.0448, 0.2867, 0.3727], ["C", "2a", 0.0758, 0.1637, 0.2041], ["C", "2a", 0.1026, 0.5749, 0.8047], ["C", "2a", 0.1336, 0.5168, 0.9118], ["C", "2a", 0.134, 0.3282, 0.4707], ["C", "2a", 0.1629, 0.0162, 0.1378], ["C", "2a", 0.1601, 0.1819, 0.3054], ["C", "2a", 0.1902, 0.8, 0.1844], ["C", "2a", 0.2247, 0.9768, 0.3471], ["C", "2a", 0.23, 0.1426, 0.5108], ["C", "2a", 0.2381, 0.8079, 0.2905], ["C", "2a", 0.274, 0.9763, 0.4517], ["C", "2a", 0.2774, 0.1415, 0.6096], ["C", "2a", 0.3679, 0.8125, 0.4959], ["C", "2a", 0.3668, 0.9751, 0.6516], ["C", "2a", 0.3607, 0.1156, 0.8092], ["C", "2a", 0.4117, 0.8087, 0.5937], ["H", "2a", -0.0022, 0.4336, 0.3406], ["H", "2a", 0.0635, 0.6872, 0.6192], ["H", "2a", 0.0459, 0.3777, 0.522], ["H", "2a", 0.0713, 0.319, 0.1709], ["H", "2a", 0.0755, 0.7082, 0.1709], ["H", "2a", 0.1086, 0.4371, 0.7586], ["H", "2a", 0.1929, 0.6879, 0.7821], ["H", "2a", 0.2017, 0.3711, 0.9265], ["H", "2a", 0.2011, 0.6394, 0.9532], ["H", "2a", 0.2205, 0.459, 0.4654], ["H", "2a", 0.2249, 0.1179, 0.8062], ["H", "2a", 0.2422, 0.2735, 0.6525], ["H", "2a", 0.2683, 0.2853, 0.3008], ["H", "2a", 0.2822, 0.7132, 0.1466], ["H", "2a", 0.2835, 0.6608, 0.3215], ["H", "2a", 0.4107, 0.6858, 0.4526], ["H", "2a", 0.4087, 0.072, 0.8817], ["H", "2a", 0.4071, 0.2706, 0.7911], ["H", "2a", 0.4806, 0.6786, 0.6268], ["O", "2a", 0.0668, 0.9835, 0.9671], ["O", "2a", 0.4164, 0.9593, 0.7467], ["Br", "2a", 0.3751, 0.1297, 0.1017]], "relaxed_in": "r²SCAN+rVV10", "before_relaxation": {"source": "a measured one from the Crystallography Open Database", "space_group": "P2_1", "cell": {"a": 8.224, "b": 6.585, "c": 13.899, "beta": 94.19}, "sites": [["C", "2a", 0.031, 0, 0.0522], ["C", "2a", 0.0466, 0.2752, 0.3767], ["C", "2a", 0.0718, 0.1556, 0.2056], ["C", "2a", 0.1039, 0.5732, 0.802], ["C", "2a", 0.135, 0.5197, 0.9106], ["C", "2a", 0.1381, 0.3142, 0.4743], ["C", "2a", 0.1571, 0.0141, 0.1391], ["C", "2a", 0.1574, 0.1734, 0.3079], ["C", "2a", 0.1822, 0.8018, 0.1847], ["C", "2a", 0.2207, 0.9721, 0.3478], ["C", "2a", 0.2313, 0.1315, 0.5127], ["C", "2a", 0.2311, 0.8098, 0.2914], ["C", "2a", 0.2727, 0.9696, 0.4536], ["C", "2a", 0.281, 0.1269, 0.6122], ["C", "2a", 0.3635, 0.8107, 0.4957], ["C", "2a", 0.3684, 0.966, 0.6517], ["C", "2a", 0.37, 0.1008, 0.8116], ["C", "2a", 0.4103, 0.8055, 0.5931], ["H", "2a", 0.0061, 0.4055, 0.3487], ["H", "2a", 0.0487, 0.687, 0.6146], ["H", "2a", 0.0591, 0.3552, 0.5211], ["H", "2a", 0.0695, 0.294, 0.176], ["H", "2a", 0.0797, 0.7235, 0.1743], ["H", "2a", 0.1134, 0.4512, 0.7611], ["H", "2a", 0.1818, 0.6775, 0.7825], ["H", "2a", 0.1961, 0.3906, 0.9188], ["H", "2a", 0.1982, 0.6286, 0.9453], ["H", "2a", 0.215, 0.4282, 0.468], ["H", "2a", 0.2506, 0.1053, 0.8085], ["H", "2a", 0.2535, 0.2367, 0.6523], ["H", "2a", 0.254, 0.2641, 0.303], ["H", "2a", 0.2676, 0.7292, 0.1517], ["H", "2a", 0.273, 0.6887, 0.3209], ["H", "2a", 0.3945, 0.7018, 0.4561], ["H", "2a", 0.4122, 0.0691, 0.8777], ["H", "2a", 0.412, 0.2331, 0.7927], ["H", "2a", 0.4705, 0.6934, 0.6199], ["O", "2a", 0.0612, 0.9817, 0.9681], ["O", "2a", 0.4212, 0.9479, 0.7476], ["Br", "2a", 0.3643, 0.1223, 0.1026]]}}, "values": {"formation_energy_eV_per_atom": -0.13, "energy_above_hull_meV_per_atom": 169, "cohesive_energy_eV_per_atom": 4.89, "band_gap_eV": 2.83, "gap_is_direct": false, "least_direct_gap_eV": 2.86, "density_g_per_cm3": 1.61, "volume_Å3_per_atom": 8.95, "magnetic_order": "none", "covalent_groups_of_non_metals_per_formula_unit": {"C18H19BrO2": 1}, "dimensions_of_bonding": 0, "is_polar": true, "nearest_neighbours_Å": {"C–H": 1.08, "C–O": 1.21, "C–C": 1.34, "C–Br": 1.96}, "neighbours": {"C1": "1 O at 1.21 Å and 2 C at 1.51 and 1.53 Å", "C2, C4, C5, C6 and C9": "2 H at 1.09 to 1.10 Å (104 to 108° apart) and 2 C at 1.50 to 1.55 Å (C–C–C 104 to 114°)", "C3 and C8": "1 H at 1.09 to 1.10 Å and 3 C at 1.51 to 1.55 Å", "C7": "3 C at 1.53 Å and 1 Br at 1.96 Å", "C10, C11 and C13": "3 C at 1.34 to 1.51 Å", "C12, C14, C15 and C18": "1 H at 1.08 to 1.09 Å and 2 C at 1.34 to 1.50 Å (C–C–C 120 to 125°)", "C16": "1 O at 1.36 Å and 2 C at 1.39 and 1.40 Å", "C17": "3 H (1 at 1.09 and 2 at 1.10 Å) and 1 O at 1.42 Å", "H1, H2, H3, H4, H5, H6, H7, H8, H9, H10, H11, H12, H13, H14, H15, H16, H17, H18 and H19": "1 C at 1.08 to 1.10 Å", "O1": "1 C at 1.21 Å", "O2": "2 C at 1.36 and 1.42 Å (117° apart)", "Br": "1 C at 1.96 Å"}, "lowest_mixture_of_other_formulas": [{"formula": "CH4", "space_group": "I-43m", "share_of_atoms": 0.438, "formation_energy_eV_per_atom": -0.258, "structure_is_from": "the Materials Project"}, {"formula": "C", "share_of_atoms": 0.362}, {"formula": "(H3O)Br·2H2O", "space_group": "Cc", "share_of_atoms": 0.138, "formation_energy_eV_per_atom": -0.978, "structure_is_from": "the Materials Project"}, {"formula": "(H3O)Br", "space_group": "R3m", "share_of_atoms": 0.062, "formation_energy_eV_per_atom": -0.827, "structure_is_from": "the Materials Project"}], "energy_above_that_mixture_meV_per_atom": 169}, "measured": ["Measured at 100 K: a = 8.224 Å, b = 6.585 Å, c = 13.899 Å and β = 94.19° (Journal of the American Chemical Society, 2010; COD 4102350). The relaxed volume is 4.6% smaller. In the measured cell, the relaxed fractional coordinates put every atom but H within 0.10 Å of its measured place, and every H within 0.24 Å. A measured place of H is often rough, above all where it was found with X-rays, which hardly see H and put it too near the atom that it is bonded to."], "notes_on_the_results": {"notes": ["DFT reaches this structure both by itself and after a learned potential has taken the relaxation's first steps. No distortion of lower symmetry was looked for, except any that an order of spins or orbitals brings, so the crystal may be unstable against one.", "The strongest bonds, judged by their lengths, form separate C₁₈H₁₉O₂Br groups, and the shortest contact between those is H–H at 2.13 Å. Between atoms other than H it is C–O at 3.14 Å.", "No moments survive from a start with parallel spins.", "The band gap is indirect, from Γ to the zone-boundary point k = (0.5, 0, −0.5). The least direct gap lies at the zone-boundary point k = (0.5, 0, −0.5). Here k is in the reciprocal axes of the conventional cell."]}, "run_times": {"relaxation_and_ground_state": ["The learned potential PET-MAD, first guess at the structure, which DFT may not use (80 atoms): 67 s on 4 vCPUs (AMD EPYC).", "r²SCAN+rVV10 single point, 2 runs (80 atoms, 18 k-points, spin-polarised): 32 to 33 s each on 16 vCPUs (AMD EPYC).", "r²SCAN+rVV10 relaxation, 3 runs (80 atoms): from 21 s (8 k-points, 11 steps) to 44 s (18 k-points, 12 steps) on 16 vCPUs (AMD EPYC), summing to 98 s.", "r²SCAN+rVV10 single point with band energies, 3 runs (80 atoms, 18 k-points): from 23 s (bands at 22 k-points) to 34 s (bands at 42 k-points) on 16 vCPUs (AMD EPYC), summing to 85 s.", "Together these used 71 vCPU-minutes."]}}